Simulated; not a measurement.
{"formula": "Sr2RhPtAl4", "space_group": "Amm2", "property": "orbital make-up of the electronic states", "method": {"name": "r²SCAN, with Löwdin's projections of the states", "program": "our DFT code", "known_error": "In our tests on 61 crystals, our DFT code and VASP agreed within 0.05 eV on a centre and 1 point on a share nine times in ten, but another choice of orbitals often changes a share by 10 to 60% of itself, and typically moves a centre by 0.1 eV, or by 0.3 for an early metal's d and 0.7 for a metal's p."}, "notes": ["Our DFT code projects the states on free atoms' orbitals, made orthogonal by Löwdin's method, and our own script averages over energy, so counts and shares are approximate.", "A shell's centre is the mean energy of the middle 80% of its filled states, over all its element's atoms, and its marks are the means around their 10% and 90% points. Its count includes its share of the bonds, so a formally empty shell has one too.", "Energies are from the Fermi level, and states are counted down to −12 eV, or −17 for Al 3p. A shell may have gaps between its marks, so its centre is a mean and needn't be a level. Weight in a distant band can pull a mark far out, and the centre too.", "Densities of states are of both spins, and are converged to about 5%, except beside narrow peaks and in dips. Those at the Fermi level are averaged over about 0.1 eV, so beside a steep edge they take in its tail.", "The rest of the states lies in shells that aren't named, such as most elements' outer s, or in no orbital, as between the atoms. Most metals' empty p shells aren't projected on, so their neighbours' counts and shares take in part of that weight.", "The empty d shell of Sr is projected on for the shares, and not for the counts.", "The d shell of Sr is wide enough to take in part of the neighbours' states, so its weight at the Fermi level can be too high.", "These states are calculated without spin–orbit coupling, which would split Pt 5d."], "structure": {"cell": {"a": 7.347, "b": 4.232, "c": 11.454}, "sites": [["Sr", "2a", 0, 0, 0], ["Sr", "2b", 0.5, 0, 0.0951], ["Rh", "2a", 0, 0, 0.2648], ["Pt", "2b", 0.5, 0, 0.8269], ["Al", "4c", 0.1852, 0, 0.7308], ["Al", "4c", 0.3091, 0, 0.3621]], "relaxed_in": "r²SCAN", "starting_structure": "a calculated one from the Open Quantum Materials Database"}, "values": {"filled_shells": {"Rh 4d": {"electrons_per_atom": 8.6, "centre_eV": -2.63, "lower_mark_eV": -4.2, "upper_mark_eV": -1.3}, "Pt 5d": {"electrons_per_atom": 9.1, "centre_eV": -3.98, "lower_mark_eV": -5.5, "upper_mark_eV": -2.5}, "Al 3p": {"electrons_per_atom": 2.4, "centre_eV": -2.75, "lower_mark_eV": -6.4, "upper_mark_eV": -0.4}}, "states_at_the_fermi_level_per_eV_per_atom": 0.44, "mean_states_per_eV_per_atom_in_ranges_from_the_fermi_level": {"−1.5 to 0 eV": 0.52, "−0.3 to 0 eV": 0.45, "0 to 0.3 eV": 0.45, "0 to 1.5 eV": 0.36}, "shares_at_the_fermi_level_percent": {"Al 3p": 46, "Sr 4d": 25, "Rh 4d": 11, "Pt 5d": 5, "the rest": 13}, "states_at_the_fermi_level_per_eV_per_atom_of_its_element": {"Sr 4d": 0.45, "Rh 4d": 0.38, "Pt 5d": 0.18, "Al 3p": 0.41}}, "ground_state": {"method": "r²SCAN", "program": "our DFT code", "energy_above_hull_meV_per_atom": 13, "magnetic_order": "none"}, "notes_on_the_results": {"notes": ["Within 1.5 eV of the Fermi level the density of states, per eV and atom and averaged over about 0.1 eV, is highest (0.69) at −0.70 eV. Within 1.5 eV of the Fermi level it is lowest (0.24) at the upper end of that range."]}, "run_times": {"this_property": ["Our DFT code, r²SCAN single point with density of states, 2 runs (8 atoms, 405 k-points, 2,601-point k-mesh for the density of states): 35 to 39 s each on 16 vCPUs (AMD EPYC).", "Of these, the runs added for the analysis of the shells (methods run: r²SCAN) used 10 vCPU-minutes.", "Of these, the runs added for the analysis of the Fermi level (methods run: r²SCAN) used 9.3 vCPU-minutes.", "A calculation may also rest on runs that weren't added for it."]}}